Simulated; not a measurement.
{"material": "amorphous Si₆₃P₂₅Y₁₂ oxide", "family": "silicate glasses and oxynitrides", "design": {"base": "Si", "second": "Y", "second_percent": 12, "third": "P", "third_percent": 25, "fourth": null, "fourth_percent": 0, "nitrogen": 0}, "nominal_atomic_percent": {"O": 67.37, "P": 8.16, "Si": 20.55, "Y": 3.92}, "method": "One cell of this glass, which learned potentials quenched from the melt and DFT then relaxed. One cell's values scatter about the glass's. Springs kept the hot anions from pairing. So fast a quench leaves more disorder than a real glass has, and the composition may really crystallise or unmix. VASP then calculated the cells in r²SCAN+rVV10 at one k-point, without spin. A cell counts as relaxed if no force is over 0.15 eV/Å. A learned potential proposes how the ions follow a strain or a field, and directions in which it slides are pinned. That can leave one cell's modulus a fifth too high. The moduli are Voigt's averages, an upper bound. Neighbours are counted within 1.32 times the cation's usual distance to its three nearest anions, and their means are over the cations. The mean bond length averages each kind of bond's median. The formation energy is from the elements' crystals and molecules, whose runs had their own cutoff and k-meshes, with no correction. The electrons' responses are plain r²SCAN's. The spectrum is of independent electrons on a finer mesh, with the empty bands raised by HSE06's shift. Tauc's line is fitted where α is 30,000 to 200,000 per cm, and no gap is given where it ends well below the cells' lowest transitions. The index is at 633 nm, from ε∞ in a finite field, with that spectrum's dispersion.", "check_against_measurements": {"summary": "Against measurements on dense films and bulk glasses of oxides and oxynitrides, this method's mean error, and its root-mean-square error in a change, were: density 1% low and 5% (45 cases); Young's modulus 18% low and 21% (29 cases); index 1% high and 3% (34 cases); dielectric constant κ 3% low and 37% (76 cases); Tauc gap 13% low and 23% (31 cases, and 1 with no value). Over amorphous materials of all sorts, they were 1% high and 2% for 50 bond lengths, and 1% high and 13% for 53 coordination numbers. No formation energy or thermal conductivity was compared.", "properties": {"density": {"bar": "met", "least_change_taken_as_resolved": "12%"}, "Young's modulus": {"bar": "missed, with an error in a change of 21% (23% among films), against a bar of 11% and 64% for predicting no change", "least_change_taken_as_resolved": "26%"}, "refractive index": {"bar": "missed, with an error in a change of 4.1% among films, against a bar of 3.5% and 19% for predicting no change", "least_change_taken_as_resolved": "7%"}, "dielectric constant κ": {"bar": "missed, with an error in a change of 37% (45% among films), against a bar of 15% and 90% for predicting no change", "least_change_taken_as_resolved": "57%"}, "Tauc gap": {"bar": "missed, with an error in a change of 23%, against a bar of 9% and 39% for predicting no change", "least_change_taken_as_resolved": "26%"}, "mean bond length": {"bar": "missed, with an error in a change of 2.7% among films, against a bar of 2% and 22% for predicting no change", "least_change_taken_as_resolved": "4%"}, "mean coordination number": {"bar": "missed, with an error in a change of 13% (15% among films), against a bar of 10% and 69% for predicting no change", "least_change_taken_as_resolved": "17%"}}}, "atoms_in_the_cell": {"O": 66, "P": 8, "Si": 20, "Y": 4}, "density_g_per_cm3": 2.502, "youngs_modulus_gpa": 56.074, "mean_coordination": 4.219, "mean_bond_length_angstrom": 1.712, "formation_energy_ev_per_atom": -2.906, "static_dielectric_constant": 4.481, "refractive_index": 1.507, "tauc_gap_ev": 7.049, "bulk_modulus_gpa": 33.99, "shear_modulus_gpa": 22.886, "electronic_dielectric_constant": 2.244, "hse06_gap_between_levels_at_gamma_ev": 6.133, "failures": [], "structure_from_the_learned_potential": {"cubic_cell_side_angstrom": 11.363, "positions_angstrom": {"O": [[6.996, 7.351, 2.435], [2.43, 1.579, 11.345], [7.343, 5.329, 1.033], [8.092, 3.101, 7.913], [2.71, 6.794, 6.375], [1.749, 10.922, 8.947], [8.836, 8.189, 0.859], [11.159, 5.254, 5.463], [3.289, 9.601, 7.054], [7.881, 10.278, 5.433], [6.508, 0.525, 0.211], [10.003, 4.867, 7.845], [4.75, 8.691, 5.188], [1.959, 3.469, 6.56], [4.474, 11.093, 1.492], [3.852, 2.78, 5.308], [1.481, 2.575, 4.024], [7.563, 5.132, 3.448], [9.375, 1.772, 5.961], [8.259, 9.598, 2.93], [0.478, 1.676, 8.25], [10.222, 7.254, 6.951], [1.773, 5.551, 8.422], [3.432, 7.267, 8.782], [1.574, 9.795, 4.116], [8.558, 5.626, 5.784], [10.237, 7.406, 10.272], [6.113, 2.171, 2.131], [3.926, 11.102, 5.134], [6.164, 11.073, 3.584], [1.142, 11.001, 1.208], [11.265, 1.024, 10.792], [10.061, 2.998, 9.663], [2.972, 4.007, 0.025], [10.262, 2.608, 3.653], [8.264, 4.834, 9.924], [10.442, 9.531, 8.325], [5.57, 10.308, 6.881], [0.77, 8.668, 1.939], [7.129, 2.938, 11.289], [10.823, 9.592, 0.124], [6.959, 1.088, 6.678], [1.331, 0.15, 6.294], [8.768, 9.581, 10.254], [0.682, 7.186, 3.963], [5.23, 5.631, 2.559], [4.288, 3.767, 7.967], [3.066, 7.785, 3.078], [7.303, 3.359, 5.399], [10.948, 0.147, 4.44], [6.45, 9.495, 0.961], [3.41, 2.518, 2.097], [4.922, 10.211, 10.518], [8.549, 0.732, 3.654], [1.955, 9.054, 11.116], [1.191, 8.018, 7.997], [0.516, 2.255, 1.627], [5.654, 5.09, 10.41], [2.285, 5.024, 4.425], [7.835, 10.242, 7.994], [3.122, 1.411, 7.691], [11.286, 9.325, 5.946], [0.278, 4.67, 2.917], [4.766, 2.283, 11.321], [5.882, 5.654, 5.422], [9.524, 0.526, 9.004]], "P": [[5.471, 10.626, 0.483], [6.16, 2.002, 0.666], [0.925, 9.536, 0.699], [4.316, 9.901, 5.985], [2.262, 6.839, 7.81], [6.689, 5.807, 2.364], [3.35, 2.686, 0.615], [9.698, 8.554, 10.98]], "Si": [[9.102, 3.983, 8.828], [0.972, 1.144, 0.575], [11.135, 8.504, 7.306], [3.424, 2.849, 7.034], [2.373, 3.484, 5.0], [7.253, 4.963, 5.096], [1.64, 8.366, 3.33], [7.942, 2.356, 6.492], [9.811, 1.293, 4.466], [0.645, 10.557, 5.214], [7.039, 4.606, 10.938], [7.663, 10.768, 3.896], [7.073, 10.835, 6.714], [0.29, 3.046, 3.009], [9.169, 10.34, 8.845], [7.608, 8.702, 1.8], [10.711, 1.562, 9.379], [1.675, 0.644, 7.799], [9.993, 5.736, 6.495], [0.72, 5.609, 4.188]], "Y": [[3.217, 9.482, 9.253], [4.544, 0.99, 3.48], [4.165, 6.689, 4.616], [3.71, 5.055, 9.558]]}}, "structure_relaxed_by_dft": {"cubic_cell_side_angstrom": 11.38, "positions_angstrom": {"O": [[6.91, 7.316, 2.388], [2.407, 1.567, 11.366], [7.288, 5.257, 1.058], [8.138, 3.133, 7.92], [2.725, 6.83, 6.369], [1.723, 10.922, 8.891], [8.766, 8.219, 0.857], [11.238, 5.262, 5.495], [3.274, 9.613, 7.035], [7.862, 10.326, 5.482], [6.472, 0.507, 0.194], [10.055, 4.89, 7.884], [4.817, 8.707, 5.246], [1.992, 3.446, 6.547], [4.457, 11.118, 1.507], [3.873, 2.768, 5.275], [1.474, 2.582, 4.009], [7.6, 5.157, 3.46], [9.367, 1.757, 5.956], [8.187, 9.534, 3.007], [0.518, 1.701, 8.246], [10.271, 7.266, 6.937], [1.804, 5.562, 8.388], [3.45, 7.287, 8.779], [1.576, 9.819, 4.111], [8.636, 5.595, 5.787], [10.25, 7.486, 10.34], [6.093, 2.173, 2.098], [3.944, 11.1, 5.124], [6.171, 11.141, 3.612], [1.104, 11.048, 1.266], [11.285, 0.989, 10.778], [10.111, 2.996, 9.672], [2.969, 3.989, 11.345], [10.27, 2.599, 3.657], [8.296, 4.816, 9.969], [10.423, 9.509, 8.35], [5.546, 10.367, 6.929], [0.897, 8.661, 1.921], [7.099, 2.906, 11.258], [10.78, 9.617, 0.283], [6.959, 1.115, 6.743], [1.363, 0.21, 6.245], [8.806, 9.672, 10.314], [0.723, 7.2, 3.965], [5.228, 5.543, 2.648], [4.328, 3.756, 7.923], [3.133, 7.813, 3.142], [7.31, 3.367, 5.411], [10.957, 0.135, 4.449], [6.416, 9.524, 1.0], [3.398, 2.542, 2.071], [4.882, 10.195, 10.562], [8.584, 0.68, 3.632], [1.868, 9.197, 11.065], [1.207, 8.024, 8.011], [0.482, 2.29, 1.605], [5.664, 5.079, 10.396], [2.32, 5.027, 4.423], [7.817, 10.27, 8.049], [3.162, 1.39, 7.676], [11.353, 9.367, 5.992], [0.272, 4.688, 2.935], [4.739, 2.256, 11.316], [5.958, 5.705, 5.463], [9.572, 0.534, 8.95]], "P": [[5.442, 10.635, 0.495], [6.134, 1.989, 0.638], [0.905, 9.593, 0.727], [4.332, 9.922, 6.002], [2.286, 6.862, 7.805], [6.668, 5.763, 2.387], [3.332, 2.682, 0.589], [9.686, 8.613, 11.052]], "Si": [[9.148, 3.994, 8.857], [0.94, 1.154, 0.575], [11.165, 8.521, 7.329], [3.465, 2.82, 7.0], [2.386, 3.478, 4.981], [7.306, 4.975, 5.111], [1.693, 8.381, 3.351], [7.953, 2.37, 6.512], [9.817, 1.278, 4.464], [0.663, 10.588, 5.213], [7.041, 4.58, 10.947], [7.654, 10.772, 3.927], [7.059, 10.877, 6.77], [0.271, 3.061, 3.004], [9.179, 10.366, 8.865], [7.549, 8.689, 1.828], [10.755, 1.561, 9.364], [1.693, 0.654, 7.767], [10.057, 5.735, 6.517], [0.754, 5.622, 4.198]], "Y": [[3.202, 9.503, 9.241], [4.533, 1.003, 3.473], [4.223, 6.702, 4.656], [3.734, 5.03, 9.521]]}}, "run_times": ["melt and quench on the learned potential PET-MAD-S 1.6 (with VASP's single points, to correct its pressure), 6 runs (98 to 101 atoms): 3,798 to 5,351 s each on 4 vCPUs (Intel Xeon).", "r²SCAN+rVV10 relaxation in VASP, 6 runs (98 to 101 atoms): 334 to 655 s each on 16 vCPUs (AMD EPYC, Intel Xeon).", "r²SCAN response to a field in VASP, 4 runs (98 to 101 atoms): 785 to 2,139 s each on 16 vCPUs (AMD EPYC, Intel Xeon).", "r²SCAN+rVV10 force constants in VASP, 4 runs (98 to 101 atoms): 481 to 1,656 s each on 16 vCPUs (AMD EPYC, Intel Xeon).", "r²SCAN+rVV10 elastic constants in VASP, 6 runs (98 to 101 atoms): 756 to 1,410 s each on 16 vCPUs (AMD EPYC, Intel Xeon).", "HSE06 levels in VASP, 4 runs (98 to 101 atoms): 105 to 289 s each on 16 vCPUs (AMD EPYC, Intel Xeon).", "r²SCAN optical spectrum in VASP, 4 runs (98 to 101 atoms): 395 to 643 s each on 16 vCPUs (AMD EPYC, Intel Xeon).", "r²SCAN response to a field in VASP (again, by damped steps, as the Born charges had missed their sum rule), 3 runs (98 to 101 atoms): 1,136 to 1,447 s each on 16 vCPUs (AMD EPYC, Intel Xeon)."]}